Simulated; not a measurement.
{"material": "amorphous C₈₉Si₁₁ at 3.146 g/cm³", "family": "covalent amorphous films", "design": {"base": "C", "second": "Si", "second_percent": 11, "third": null, "third_percent": 0, "fourth": null, "fourth_percent": 0, "packing": 100}, "nominal_atomic_percent": {"C": 89.0, "Si": 11.0}, "method": "One cell of this glass, which learned potentials quenched from the melt and DFT then relaxed. One cell's values scatter about the glass's. Springs hindered gas molecules from forming while it was hot, and where there is Si they also hinder any O from bonding to C or H. The density is an input. So fast a quench leaves far more dangling bonds than a real film has, and the composition may really crystallise or unmix. VASP then calculated the cells in r²SCAN+rVV10 at one k-point, without spin. A learned potential proposes how the ions follow a strain or a field, and directions in which it slides are pinned. That can leave one cell's modulus a fifth too high. The moduli are Voigt's averages, an upper bound. Neighbours are counted within 0.4 Å of the sum of their covalent radii but not across four-membered rings, and their means are over the atoms other than hydrogen. The mean bond length averages each kind of bond's median, and leaves out bonds to hydrogen. The formation energy is from the elements' crystals and molecules, with no correction. The electrons' responses are plain r²SCAN's. The spectrum is of independent electrons on a finer mesh, with the empty bands raised by HSE06's shift. The index is at 633 nm, from ε∞ in a finite field, with that spectrum's dispersion.", "check_against_measurements": {"summary": "Against measurements on deposited films, at their measured densities, this method's mean error, and its root-mean-square error in a change, were: Young's modulus 15% high and 31% (9 cases, and 4 with no value); index 31% high and 76% (10 cases, and 7 with no value); dielectric constant κ 4% low and 23% (13 cases, and 1 with no value). Over amorphous materials of all sorts, they were 1% high and 2% for 50 bond lengths, and 1% high and 13% for 53 coordination numbers. The index did no better than predicting no change. No formation energy or thermal conductivity was compared.", "properties": {"Young's modulus": {"bar": "missed, with an error in a change of 31%, against a bar of 22% and 143% for predicting no change", "least_change_taken_as_resolved": "37%"}, "dielectric constant κ": {"bar": "missed, with an error in a change of 23%, against a bar of 15% and 40% for predicting no change", "least_change_taken_as_resolved": "27%"}, "mean bond length": {"bar": "missed, with an error in a change of 2.7% among films, against a bar of 2% and 22% for predicting no change", "least_change_taken_as_resolved": "4%"}, "mean coordination number": {"bar": "missed, with an error in a change of 13% (15% among films), against a bar of 10% and 69% for predicting no change", "least_change_taken_as_resolved": "17%"}}, "failed": {"refractive index": "an error in a change of 76%, against a bar of 3.5% and 18% for predicting no change"}}, "atoms_in_the_cell": {"C": 89, "Si": 11}, "density_g_per_cm3": 3.146, "youngs_modulus_gpa": 560.028, "mean_coordination": 3.86, "mean_bond_length_angstrom": 1.645, "formation_energy_ev_per_atom": 0.625, "pressure_gpa": 5.36, "bulk_modulus_gpa": 303.285, "shear_modulus_gpa": 234.863, "hse06_gap_between_levels_at_gamma_ev": 0.553, "failures": ["It gave no response to a field. Its gap in r²SCAN is under 0.25 eV, which is too narrow for a finite field."], "structure_from_the_learned_potential": {"cubic_cell_side_angstrom": 8.993, "positions_angstrom": {"C": [[4.279, 2.708, 3.992], [8.107, 0.074, 2.722], [6.691, 1.824, 5.967], [7.404, 3.571, 4.258], [6.59, 8.358, 7.456], [5.524, 3.912, 5.812], [1.457, 8.944, 0.721], [8.797, 5.585, 4.966], [1.656, 3.463, 7.849], [7.255, 3.022, 1.331], [8.786, 6.086, 8.942], [6.989, 3.351, 5.768], [2.944, 2.103, 3.531], [7.043, 7.527, 1.143], [5.308, 8.961, 3.019], [8.609, 5.18, 6.394], [1.971, 6.6, 5.74], [1.859, 6.203, 3.652], [7.813, 4.465, 1.695], [7.904, 1.052, 6.471], [8.633, 1.342, 3.288], [5.297, 1.428, 6.916], [8.966, 8.038, 2.971], [1.286, 3.941, 4.624], [0.654, 0.81, 4.498], [1.021, 3.289, 2.27], [7.97, 3.987, 6.712], [2.087, 3.415, 3.311], [4.991, 1.057, 0.677], [1.075, 5.85, 2.37], [8.362, 4.864, 0.343], [1.629, 0.95, 1.643], [6.52, 1.396, 4.6], [2.318, 0.504, 6.992], [3.877, 7.981, 5.11], [2.739, 1.487, 5.987], [3.087, 8.731, 7.885], [0.117, 8.605, 0.143], [3.847, 1.731, 1.121], [5.336, 4.998, 1.219], [5.971, 7.49, 3.31], [5.346, 8.874, 6.76], [2.593, 8.202, 0.128], [8.096, 0.682, 0.525], [3.141, 4.679, 2.516], [4.68, 6.254, 0.695], [5.206, 8.505, 5.313], [0.274, 1.264, 5.969], [7.212, 0.044, 1.579], [5.218, 4.443, 7.232], [7.871, 8.41, 6.717], [6.6, 6.752, 2.351], [3.242, 5.637, 3.586], [0.991, 0.322, 6.901], [5.607, 0.498, 4.325], [6.152, 7.349, 4.819], [5.483, 5.95, 7.057], [3.636, 3.111, 0.732], [0.073, 4.464, 2.609], [1.34, 5.498, 4.867], [4.513, 2.965, 5.299], [4.321, 8.122, 7.543], [8.469, 2.11, 0.865], [3.494, 6.676, 5.744], [5.962, 0.848, 1.897], [0.52, 8.275, 4.297], [6.4, 2.297, 2.399], [6.162, 4.41, 3.583], [5.62, 1.796, 8.422], [0.197, 8.299, 7.56], [5.221, 3.286, 2.956], [2.356, 1.05, 4.542], [2.954, 8.549, 4.163], [4.351, 4.017, 1.88], [3.703, 8.847, 2.791], [8.726, 4.326, 4.079], [3.056, 1.188, 2.259], [4.135, 6.706, 7.107], [4.001, 2.163, 6.39], [6.011, 6.154, 5.626], [8.561, 7.256, 0.811], [6.563, 5.238, 2.282], [0.226, 7.02, 2.098], [7.324, 2.17, 3.634], [0.468, 1.935, 2.06], [1.786, 7.547, 4.404], [2.197, 5.346, 1.425], [4.041, 5.66, 4.666], [5.459, 5.057, 4.83]], "Si": [[2.943, 6.236, 8.87], [5.952, 7.085, 8.586], [0.743, 6.432, 7.356], [7.142, 0.944, 8.12], [6.05, 3.648, 8.849], [8.813, 3.403, 8.316], [1.903, 3.718, 0.675], [1.35, 2.804, 6.151], [4.083, 7.953, 1.195], [3.594, 3.46, 7.79], [8.055, 7.389, 5.126]]}}, "structure_relaxed_by_dft": {"cubic_cell_side_angstrom": 8.993, "positions_angstrom": {"C": [[4.282, 2.715, 3.996], [8.129, 0.1, 2.693], [6.702, 1.809, 5.965], [7.413, 3.569, 4.255], [6.603, 8.345, 7.455], [5.548, 3.897, 5.809], [1.445, 8.975, 0.702], [8.791, 5.592, 4.999], [1.704, 3.425, 7.875], [7.248, 3.023, 1.327], [8.721, 6.103, 8.92], [7.005, 3.333, 5.758], [2.941, 2.112, 3.528], [7.035, 7.543, 1.147], [5.31, 8.952, 3.019], [8.677, 5.122, 6.418], [1.974, 6.624, 5.725], [1.834, 6.201, 3.656], [7.804, 4.467, 1.698], [7.909, 1.043, 6.476], [8.644, 1.362, 3.279], [5.312, 1.421, 6.898], [8.976, 8.047, 2.96], [1.279, 3.947, 4.62], [0.654, 0.818, 4.5], [1.021, 3.307, 2.276], [8.021, 3.933, 6.699], [2.083, 3.425, 3.325], [4.998, 1.029, 0.679], [1.058, 5.846, 2.375], [8.304, 4.875, 0.335], [1.626, 0.969, 1.633], [6.542, 1.378, 4.593], [2.328, 0.509, 6.995], [3.883, 7.976, 5.081], [2.74, 1.488, 5.984], [3.085, 8.718, 7.883], [0.11, 8.616, 0.145], [3.868, 1.745, 1.141], [5.329, 4.989, 1.223], [5.954, 7.478, 3.303], [5.354, 8.871, 6.756], [2.569, 8.215, 0.121], [8.103, 0.689, 0.55], [3.137, 4.682, 2.517], [4.671, 6.243, 0.662], [5.212, 8.504, 5.312], [0.278, 1.266, 5.971], [7.189, 0.044, 1.575], [5.254, 4.435, 7.223], [7.888, 8.414, 6.725], [6.582, 6.744, 2.347], [3.228, 5.628, 3.595], [0.991, 0.343, 6.933], [5.621, 0.492, 4.318], [6.136, 7.34, 4.821], [5.471, 5.925, 7.034], [3.667, 3.116, 0.741], [0.064, 4.489, 2.606], [1.335, 5.504, 4.877], [4.522, 2.958, 5.295], [4.349, 8.118, 7.582], [8.456, 2.122, 0.88], [3.499, 6.687, 5.72], [5.956, 0.85, 1.904], [0.496, 8.276, 4.299], [6.394, 2.296, 2.4], [6.17, 4.411, 3.584], [5.627, 1.795, 8.421], [0.199, 8.305, 7.572], [5.223, 3.287, 2.96], [2.349, 1.052, 4.533], [2.931, 8.564, 4.151], [4.358, 4.019, 1.894], [3.695, 8.848, 2.787], [8.724, 4.337, 4.083], [3.061, 1.205, 2.264], [4.108, 6.675, 7.095], [4.009, 2.153, 6.376], [5.981, 6.15, 5.629], [8.53, 7.255, 0.806], [6.555, 5.236, 2.282], [0.202, 7.013, 2.098], [7.333, 2.17, 3.623], [0.478, 1.951, 2.046], [1.771, 7.546, 4.406], [2.201, 5.373, 1.433], [4.052, 5.663, 4.662], [5.463, 5.04, 4.819]], "Si": [[2.894, 6.245, 8.857], [5.909, 7.115, 8.578], [0.814, 6.414, 7.412], [7.139, 0.922, 8.128], [6.039, 3.666, 8.855], [8.813, 3.412, 8.328], [1.933, 3.727, 0.673], [1.34, 2.811, 6.161], [4.09, 8.002, 1.146], [3.629, 3.42, 7.804], [8.053, 7.378, 5.163]]}}, "run_times": ["melt and quenches on learned NEPs in LAMMPS, and an anneal on PET-MAD-S 1.6, 6 runs (100 atoms): 4,464 to 6,535 s each on 4 vCPUs (AMD EPYC, Intel Xeon).", "r²SCAN+rVV10 relaxation in VASP, 6 runs (100 atoms): 288 to 697 s each on 16 vCPUs (AMD EPYC, Intel Xeon).", "r²SCAN response to a field in VASP, with no result, 3 runs: 32 to 2,610 s each on 16 vCPUs (AMD EPYC).", "r²SCAN+rVV10 elastic constants in VASP, 6 runs (100 atoms): 400 to 1,058 s each on 16 vCPUs (AMD EPYC, Intel Xeon).", "HSE06 levels in VASP, 4 runs (100 atoms): 47 to 104 s each on 16 vCPUs (AMD EPYC).", "r²SCAN optical spectrum in VASP, 4 runs (100 atoms): 177 to 323 s each on 16 vCPUs (AMD EPYC).", "r²SCAN response to a field in VASP (100 atoms): 793 s on 16 vCPUs (AMD EPYC).", "a step, with no result: 270 s on 16 vCPUs (AMD EPYC)."]}